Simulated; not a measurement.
{"title": "Ag dissolved in TiSi", "series": ["Ag in silicides, between the sites", "Ag in silicides, on a metal's site", "Ag in silicides, on a non-metal's site", "Guests in TiSi, between the sites", "Guests in TiSi, on the Si site", "Guests in TiSi, on the Ti site"], "method": "Plane-wave PAW DFT in our DFT code, in a neutral periodic cell of the ideal crystal, of fixed size, at 0 K, with no zero-point energy or spin–orbit coupling. The learned potential PET-MAD-S 1.6 proposed starting structures, and gives none of the values. r²SCAN relaxed them with quicker settings: a 2×2×2 k-mesh, a smearing of 0.2 eV, coarser grids, larger cores for a host's late metals, and plane waves that fade out around 390 eV. r²SCAN's energies are single points at those structures, on a 6×6×5 mesh (interpolated from a coarser one) with that cutoff at 450 eV and a search for lower electronic and magnetic states, and are extrapolated from a smearing of 0.1 eV to none. PBEsol, RPBE and optB86b-vdW gave single points on the coarse mesh, with spin only where r²SCAN has moments and with those structures stretched to each one's own lattice, and take r²SCAN's correction for the mesh.", "definitions": "A solution energy is that of putting one guest atom in the crystal, and is positive where that costs energy. The guest comes from face-centred cubic Ag. A removed host atom goes to a reservoir at either of two limits. Each is where the host meets that pure element (hexagonal close-packed Ti; diamond-cubic Si) or, if that comes first, where the other element's vacancies cost nothing. Each method has its own limits, which are named as in r²SCAN. These are outer bounds, which ignore antisites, the host's other compounds and any that the guest would form. A relaxation volume is by how much the defect would swell the crystal at a fixed shape (which the bulk modulus also assumes), from the cell's pressure. The strain energy is roughly what that swelling would take off the solution energy, and hasn't been taken off. A route's highest saddle includes the making of any vacancy, and so is its activation energy in equilibrium, along its easiest direction. Routes and sites that aren't listed aren't compared, and may be lower.", "known_errors": "These solution energies haven't been checked against measurements. Interstitials' barriers in compounds haven't been checked against measurements. In compounds, activation energies were on average 51% off the measured ones, and 9 of 10 were too high. That misses our mark for the values. In tests, a final mesh 1.6 times as dense moved 9 solution energies by 0.03 eV on average (0.9% of their size, and 0.06 eV at most). Cells of twice the size moved 15 solution energies by 0.05 eV on average (1.4% of their size, and 0.19 eV at most). VASP in our DFT code's place moved 9 solution energies by 0.01 eV on average (0.3% of their size, and 0.03 eV at most).", "doubts": ["Some of these results are doubtful; see the notes after them."], "host": {"name": "TiSi", "structure": "FeB type", "space_group": "Pnma (62)", "r²SCAN lattice constants, Å": [6.507, 3.631, 4.99], "r²SCAN bulk modulus, GPa": 155, "supercell": "96 sites, at least 11.91 Å from their images", "formation energy, eV per atom": {"r²SCAN": -0.81, "PBEsol": -0.85, "RPBE": -0.74, "optB86b-vdW": -0.77}, "r²SCAN mean Bader charges, e": {"Ti": 1.26, "Si": -1.26}, "r²SCAN chemical potentials, in eV from the pure elements'": {"Ti-rich": {"Ti": 0.0, "Si": -1.61}, "Si-rich": {"Ti": -1.61, "Si": 0.0}}}, "sites": {"on the Ti site": {"solution energy, eV": {"against pure Ti": {"r²SCAN": 3.6, "PBEsol": 3.34, "RPBE": 3.25, "optB86b-vdW": 3.33}, "Ti-rich": {"r²SCAN": 3.6, "PBEsol": 3.34, "RPBE": 3.25, "optB86b-vdW": 3.33}, "Si-rich": {"r²SCAN": 1.99, "PBEsol": 1.63, "RPBE": 1.77, "optB86b-vdW": 1.79}}, "agreement": "r²SCAN, PBEsol, RPBE and optB86b-vdW put its value against pure Ti from 3.25 to 3.60 eV, a spread of 10% of r²SCAN's value.", "in r²SCAN": {"guest's nearest atoms' distances, Å": {"Si": [2.53, 2.61, 2.61, 2.66, 2.67, 2.83, 2.84], "Ti": [3.11, 3.11, 3.19, 3.2]}, "guest's Bader charge, e": -0.16, "guest's Bader volume, Å³": 16.9, "guest's moment, μB": 0.0, "relaxation volume, Å³": 4.7, "those distances in the perfect crystal, Å": {"Si": [2.56, 2.57, 2.57, 2.57, 2.57, 2.72, 2.76], "Ti": [3.19, 3.19, 3.23, 3.23, 3.23, 3.23]}, "guest's distance from the site, Å": 0.14, "largest move of a host atom, Å": 0.1, "strain energy of the fixed cell, eV": 0.01, "atoms around the guest (x y z from it, Å)": "Si -0.81 0.01 -2.40; Si -1.37 -1.83 1.26; Si -1.36 1.84 1.26; Si 1.93 -1.82 0.17; Si 1.93 1.83 0.17; Si -0.78 0.01 2.72; Si 2.53 0.01 -1.29; Ti -2.23 -1.81 -1.19; Ti -2.23 1.82 -1.19; Ti 1.07 -1.82 -2.40; Ti 1.07 1.83 -2.40; Ti 1.04 -1.82 2.59; Ti 1.04 1.83 2.59; Ti -3.20 0.01 1.33"}}, "on the Si site": {"solution energy, eV": {"against pure Si": {"r²SCAN": 2.58, "PBEsol": 2.54, "RPBE": 2.39, "optB86b-vdW": 2.42}, "Ti-rich": {"r²SCAN": 0.97, "PBEsol": 0.83, "RPBE": 0.91, "optB86b-vdW": 0.88}, "Si-rich": {"r²SCAN": 2.58, "PBEsol": 2.54, "RPBE": 2.39, "optB86b-vdW": 2.42}}, "agreement": "r²SCAN, PBEsol, RPBE and optB86b-vdW put its value against pure Si from 2.39 to 2.58 eV, a spread of 7% of r²SCAN's value.", "in r²SCAN": {"guest's nearest atoms' distances, Å": {"Si": [2.42, 2.42], "Ti": [2.66, 2.66, 2.66, 2.68, 2.68, 2.82, 2.83]}, "guest's Bader charge, e": -1.3, "guest's Bader volume, Å³": 20.4, "guest's moment, μB": 0.0, "relaxation volume, Å³": 8.1, "those distances in the perfect crystal, Å": {"Si": [2.39, 2.39], "Ti": [2.56, 2.57, 2.57, 2.57, 2.57, 2.72, 2.76]}, "guest's distance from the site, Å": 0.03, "largest move of a host atom, Å": 0.13, "strain energy of the fixed cell, eV": 0.02, "atoms around the guest (x y z from it, Å)": "Si -0.57 1.83 1.48; Si -0.57 -1.83 1.48; Ti 0.91 0.00 -2.49; Ti -1.48 -1.90 -1.14; Ti -1.48 1.90 -1.14; Ti 1.88 -1.90 0.13; Ti 1.88 1.90 0.13; Ti 0.86 0.00 2.68; Ti -2.45 0.00 1.43; Si 3.21 0.00 -1.01; Si -3.21 0.00 -1.01"}}, "added, as an interstitial": {"solution energy, eV": {"r²SCAN": 5.32, "PBEsol": 4.99, "RPBE": 4.92, "optB86b-vdW": 5.01}, "agreement": "r²SCAN, PBEsol, RPBE and optB86b-vdW put it from 4.92 to 5.32 eV, a spread of 8% of r²SCAN's value.", "in r²SCAN": {"form": "The guest is on a site of Si, 0.09 Å from its centre. An atom of Si lies off the sites, 2.3 Å from the guest.", "guest's nearest atoms' distances, Å": {"Si": [2.3, 2.43, 2.43], "Ti": [2.66, 2.66, 2.75, 2.84, 2.88, 2.9, 2.9]}, "guest's Bader charge, e": -1.1, "guest's Bader volume, Å³": 19.1, "guest's moment, μB": 0.0, "relaxation volume, Å³": 24.8, "atoms around the guest (x y z from it, Å)": "Si 1.14 0.00 2.00; Si 0.65 -1.85 -1.45; Si 0.65 1.85 -1.45; Ti -1.85 -1.91 -0.09; Ti -1.85 1.91 -0.09; Ti -0.77 0.00 -2.64; Ti -1.13 0.00 2.61; Ti 2.52 0.00 -1.39; Ti 1.64 -2.13 1.11; Ti 1.64 2.13 1.11; Si -3.20 0.00 1.03", "strain energy of the fixed cell, eV": 0.21}}}, "compared": {"Ti-rich": {"lowest of these sites": {"r²SCAN": "Si site", "PBEsol": "Si site", "RPBE": "Si site", "optB86b-vdW": "Si site"}, "each route's highest saddle over the guest on its lowest site, eV": {"as an interstitial": {"r²SCAN": 6.01, "PBEsol": 5.89, "RPBE": 5.68, "optB86b-vdW": 5.77}, "by Ti vacancies": {"r²SCAN": 8.91, "PBEsol": 8.84, "RPBE": 8.12, "optB86b-vdW": 8.51}, "by Si vacancies": {"r²SCAN": 4.22, "PBEsol": 4.16, "RPBE": 3.82, "optB86b-vdW": 4.05}}, "lowest of these routes": {"r²SCAN": "by Si vacancies", "PBEsol": "by Si vacancies", "RPBE": "by Si vacancies", "optB86b-vdW": "by Si vacancies"}}, "Si-rich": {"lowest of these sites": {"r²SCAN": "Ti site", "PBEsol": "Ti site", "RPBE": "Ti site", "optB86b-vdW": "Ti site"}, "each route's highest saddle over the guest on its lowest site, eV": {"as an interstitial": {"r²SCAN": 4.99, "PBEsol": 5.1, "RPBE": 4.83, "optB86b-vdW": 4.86}, "by Ti vacancies": {"r²SCAN": 4.68, "PBEsol": 4.63, "RPBE": 4.31, "optB86b-vdW": 4.51}, "by Si vacancies": {"r²SCAN": 6.42, "PBEsol": 6.78, "RPBE": 5.92, "optB86b-vdW": 6.24}}, "lowest of these routes": {"r²SCAN": "by Ti vacancies", "PBEsol": "by Ti vacancies", "RPBE": "by Ti vacancies", "optB86b-vdW": "by Ti vacancies"}}}, "notes_on_the_results": {"doubts": ["The route by Si vacancies has doubts, which its own record lists."]}, "run_times": ["r²SCAN relaxation of the perfect supercell, in our DFT code (96 atoms): 67 s on 16 vCPUs (AMD EPYC).", "r²SCAN single points at the full cutoff, on the fine mesh with a search for lower electronic states, and on the coarse mesh, in our DFT code, 7 runs (96 to 97 atoms): 27 to 35 s each on one H100.", "single points in PBEsol, RPBE, optB86b-vdW, in our DFT code, 4 runs (96 to 97 atoms): 11 to 49 s each on one H100.", "relaxations of a reference crystal or molecule in each functional, in our DFT code, 8 runs (1 to 8 atoms): 6 to 63 s each on 8 vCPUs (AMD EPYC, Intel Xeon).", "a search for single sites' forms with the learned potential PET-MAD-S 1.6, which only proposes structures, 2 runs (96 atoms): 45 to 53 s each on 4 vCPUs (Intel Xeon).", "r²SCAN relaxations of one site, in our DFT code, 2 runs (96 atoms): 105 s each on 8 vCPUs (Intel Xeon).", "a search for forms and paths with the learned potential PET-MAD-S 1.6, which only proposes structures (97 atoms): 798 s on 8 vCPUs (AMD EPYC).", "a stretch of the search for the lowest path, which is many r²SCAN relaxations and elastic bands, in our DFT code (97 atoms): 205 s on one H100."]}